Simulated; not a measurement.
{"formula": "La2Zr2O7", "space_group": "Fd-3m", "property": "the elastic constants, and the bulk, shear and Young's moduli", "method": {"name": "small strains, starting from the crystal as relaxed in vdW-DF2", "program": "VASP 6.6.1", "run_in": "vdW-DF2", "as_run": ["VASP strained the relaxed crystal, in vdW-DF2."], "in_general": "The cell is strained slightly along each independent direction, its atoms are relaxed, and the elastic constants are read from the stresses, in the ground state's own method and magnetic order. The moduli are Hill's means for a dense polycrystal at 0 K. They say how a perfect crystal gives at first, and nothing of when it yields or breaks. Our DFT code, VASP or ABINIT gives the forces and stresses, and our own scripts fit the constants to them. Outside our DFT code they also relax the atoms, and they correct VASP's stress for its cutoff."}, "notes": ["VASP strained the relaxed crystal, in vdW-DF2."], "structure": {"origin_choice": 2, "cell": {"a": 11.038}, "sites": [["La", "16c", 0, 0, 0], ["Zr", "16d", 0.5, 0.5, 0.5], ["O", "8a", 0.125, 0.125, 0.125], ["O", "48f", 0.4194, 0.125, 0.125]], "relaxed_in": "vdW-DF2", "starting_structure": "a measured one from the Crystallography Open Database"}, "values": {"bulk_modulus_in_GPa": 147, "shear_modulus_in_GPa": 80, "Young's_modulus_in_GPa": 203}, "notes_on_the_results": {"notes": ["Elastic constants in GPa (atoms relaxed under strains of about 1%): C₁₁ = 250, C₁₂ = 96.3, C₄₄ = 81.9.", "A polycrystal, by Hill's mean: bulk modulus 147 GPa, shear modulus 79.8 GPa, Young's modulus 203 GPa, Poisson's ratio 0.27."]}, "run_times": {"this_calculation": ["The learned potential PET-OMat, finite-difference Hessian to precondition DFT's relaxation, 2 runs (22 atoms): 12 s each on 4 vCPUs (AMD EPYC).", "VASP, vdW-DF2 relaxation in a fixed cell for the elastic constants, 2 runs (22 atoms, 4×4×4 k-mesh, 3 steps): 8.4 to 14 min each on 32 vCPUs.", "Together these used 12 vCPU-hours."]}}